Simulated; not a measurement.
{"formula": "Ca2SeAt2", "space_group": "R-3m", "property": "refractive index and optical absorption", "method": {"name": "r²SCAN+rVV10 by independent particles, moved to HSE06's gap, without excitons, local fields, phonons or spin–orbit coupling", "program": "dft", "known_error": "In our tests on 54 crystals with direct gaps over 1.2 eV, it missed the refractive index measured below the gap by 3% on average, while Abbe numbers were about a quarter too high, and absorption near the edge was often only half the measured."}, "notes": ["Local fields would lower the index and the absorption most for light polarised perpendicular to its layers. In our tests on four layered semiconductors, that index less the one within the layers was 0.2 to 0.6 too high, so a large birefringence may be half the real one, and a small one many times too small or of the wrong sign. If p, d or f levels of At form a band edge, spin–orbit coupling mixes them, which can brighten a weak or forbidden transition, though not one that parity forbids, and can shrink the spread between polarisations.", "The onsets share the error of HSE06's gap. We have no test against measurement on compounds of Po or At, and in our tests on 56 of Tl, Pb or Bi, HSE06 without spin–orbit coupling missed the measured gap by 0.5 eV on average, and was usually too wide.", "Coordinates of k are in the reciprocal axes of the conventional cell.", "The remaining notes are on the crystal's structure and ground state.", "Nearly all the compounds of At from which the hull is built are copies of like elements' compounds, so a missing competing phase is likelier than usual.", "Spin–orbit coupling, left out unless a result names it, is strong in At. In our r²SCAN tests it raised four astatides' formation energies by 0.2 eV per At atom, lowered KAtF₄'s by as much, and narrowed the astatides' gaps by up to 0.9 eV.", "The gap in r²SCAN+rVV10 is typically 20 to 30% too narrow, by our tests.", "With spin–orbit coupling a gap in r²SCAN+rVV10 is usually too narrow, so it needn't be nearer the real one than the gap without."], "caution": "Some of these results are doubtful; see the notes after them.", "values": {"refractive_index_at_long_wavelengths": 2.18, "electronic_permittivity": 4.77, "refractive_index_at_589_nm": 2.29, "birefringence_at_long_wavelengths": 0.004, "birefringence_at_589_nm": 0.003, "abbe_number": 15, "onset_of_direct_absorption_at_1_per_μm_eV": 3.73, "onset_above_band_gap_eV": 0.46, "onset_of_direct_absorption_at_10_per_μm_eV": 4.0, "direct_absorption_at_589_nm_per_μm": 0, "efficiency_of_an_ideal_solar_cell_0.5_μm_thick_by_direct_absorption_percent": 0.4}, "structure": {"cell": {"a": 4.354, "c": 32.192}, "sites": [["Ca", "6c", 0, 0, 0.3846], ["Se", "3a", 0, 0, 0], ["At", "6c", 0, 0, 0.2211]], "relaxed_in": "r²SCAN+rVV10", "starting_structure": "a guess, made by putting other elements into another crystal's structure, with its cell estimated from like compounds, by learned potentials and a fit to DFT's volumes"}, "ground_state": {"method": "r²SCAN+rVV10", "program": "dft", "energy_above_hull_meV_per_atom": 22, "magnetic_order": "none"}, "notes_on_the_results": {"notes": ["Every transition is moved up by 0.33 eV, which makes the least direct gap 3.73 eV, as in HSE06. The band gap in HSE06 is 3.26 eV, and without phonons nothing is absorbed between the two.", "The transition across r²SCAN+rVV10's least direct gap, at the zone-boundary point k = (0.5, 0, 0.5), is weak: its Kane energy 2|p|²/m is 0.67 eV, as a mean over polarisations (1.0 across c and 0.00 along c). The first transition at that point whose mean Kane energy is 1 eV or more lies 0.21 eV higher.", "Some polarisation reaches 1 per μm at 3.73 eV, and at 3.92 eV all of them do, a spread of 0.19 eV. By axis, it is first reached at 3.73 eV across c and 3.92 eV along c.", "Up to 11 eV, the mean ε₂, smoothed by 0.1 eV, has peaks of 8.1 at 5.6 eV and 7.7 at 7.2 eV.", "Spin–orbit coupling, which is left out, narrows the least direct gap by 0.91 eV, and may move the onsets by as much. A solar cell's efficiency could be far from this one."]}, "run_times": {"this_property": ["HSE06 single point with band energies (5 atoms, 64 k-points, bands at 2 k-points): 23 s on 16 vCPUs (Intel Xeon).", "r²SCAN+rVV10 single point with independent-particle optics, 2 runs (5 atoms, 100 k-points): 23 s (1 k-point for the optics, 23 empty bands) and 2.8 min (41 empty bands, k·p interpolation between the k-points) on 4 vCPUs (Intel Xeon).", "Together these used 19 vCPU-minutes."]}}